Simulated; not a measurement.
{"formula": "HfSnS4", "space_group": "P2/m", "property": "lattice thermal conductivity", "of": {"temperature_K": 300}, "method": {"name": "the phonons' Boltzmann equation with three-phonon, four-phonon and isotope scattering, and wave-like tunnelling between branches, on forces from r²SCAN+rVV10", "program": "The DFT code, phono3py 4.13 and FourPhonon 1.3, with our own scripts for the force constants", "known_error": "In our test of r²SCAN+rVV10 near 300 K on 14 crystals of layers or chains, and none of molecules, it was typically a factor of 1.4 from the measured value, and mostly too high."}, "notes": ["The crystal is taken as perfectly ordered, and any mixing of its elements on one kind of site, as in a solid solution, would usually lower the conductivity, and greatly if their masses differ widely.", "The conductivity is a mean over directions, for the perfect lattice as it is at 0 K, whether or not that survives to this temperature.", "The force constants were fitted to the forces in 244 randomly displaced supercells, with Born charges found by perturbation theory with r²SCAN.", "Across weak bonds the value is the least sure: in three layered crystals, other random supercells moved it by 11 to 24%, and the ratio of the best direction to the worst by up to 37%.", "The strongest bonds set the cubic forces' share, which says little of a loosely held atom.", "The carriers' medians are weighted by the heat that each mode carries, and that of the free path needn't be the product of the other two. These medians follow whichever modes still carry the heat, so more scattering can raise them.", "The carriers' speed along a direction is only its part that way, and the figures that name no direction are of the mean.", "Branches are counted from the lowest at each wavevector.", "The phonons' mesh has 2,057 wavevectors, and a listed mode's share of the heat is that of all its equivalent wavevectors together. The modes nearest Γ also stand for the longer waves that the mesh misses, so their shares, and those of the lowest frequencies, depend on the mesh.", "Tunnelling between branches is in the conductivity, and is left out of the shares of the heat and of the medians.", "An element's sites are numbered in the order in which the structure lists them.", "Wavevectors q are in the reciprocal axes of the conventional cell.", "The values leave out spin–orbit coupling."], "caution": "The crystal's structure or ground state is in some doubt; see the notes after the results.", "structure": {"cell": {"a": 6.377, "b": 3.636, "c": 5.933, "beta": 91.24}, "sites": [["Hf", "1a", 0, 0, 0], ["Sn", "1e", 0.5, 0.5, 0], ["S", "2m", 0.3311, 0, 0.7555], ["S", "2n", 0.1645, 0.5, 0.2454]], "relaxed_in": "r²SCAN+rVV10", "starting_structure": "a calculated one from the Alexandria database"}, "values": {"conductivity_W_per_m_K": 5.0, "conductivity_by_axis_W_per_m_K": {"a": 5.0, "b": 8.9, "c": 1.3}, "isotopically_pure_conductivity_W_per_m_K": 5.1, "conductivity_in_100_nm_grains_W_per_m_K": 3.1, "conductivity_by_axis_within_one_100_nm_grain_W_per_m_K": {"a": 2.8, "b": 5.6, "c": 0.72}, "frequency_below_which_heat_is_carried_in_100_nm_grains_cm-1": {"50%": 59, "90%": 131}, "percent_of_heat_by_the_lowest_three_branches_in_100_nm_grains": 49, "lattice_thermal_diffusivity_mm2_per_s": 3.1, "isochoric_heat_capacity_MJ_per_m3_K": 1.64, "heat_carriers": {"median_free_path_nm": 51, "median_speed_km_per_s": 2.7, "median_lifetime_ps": 22, "percent_of_heat_capacity_that_carries_half_the_heat": 1.2}, "heat_carriers_along_the_best_direction": {"median_speed_km_per_s": 2.7, "median_lifetime_ps": 12, "percent_of_heat_capacity_that_carries_half_the_heat": 0.92}, "heat_carriers_along_the_worst_direction": {"median_speed_km_per_s": 1.3, "median_lifetime_ps": 48, "percent_of_heat_capacity_that_carries_half_the_heat": 0.15}, "frequency_below_which_heat_is_carried_cm-1": {"50%": 36, "90%": 108}, "percent_of_heat_by_frequency_cm-1": {"0 to 40": 54, "40 to 60": 13, "60 to 80": 11, "80 to 100": 10, "100 to 120": 5, "120 to 140": 3, "140 to 160": 1, "over 160": 4}, "percent_of_heat_by_branch": {"1": 17, "2": 19, "3": 30, "4": 16, "5": 12, "6": 4, "7 to 18": 4}, "modes_that_carry_the_most_heat": [{"branch": 3, "at": "q = (0, 1/17, 1/11)", "equivalent_wavevectors": 4, "frequency_cm-1": 29, "speed_km_per_s": 4.9, "lifetime_ps": 82, "percent_of_heat": 4.0}, {"branch": 3, "at": "q = (0, 1/17, 0)", "equivalent_wavevectors": 2, "frequency_cm-1": 28, "speed_km_per_s": 5.1, "lifetime_ps": 89, "percent_of_heat": 2.9}, {"branch": 3, "at": "q = (1/11, 1/17, −1/11)", "equivalent_wavevectors": 4, "frequency_cm-1": 36, "speed_km_per_s": 4.6, "lifetime_ps": 61, "percent_of_heat": 2.3}, {"branch": 3, "at": "q = (1/11, 1/17, 0)", "equivalent_wavevectors": 4, "frequency_cm-1": 35, "speed_km_per_s": 4.8, "lifetime_ps": 52, "percent_of_heat": 2.3}, {"branch": 3, "at": "q = (1/11, 0, 0)", "equivalent_wavevectors": 2, "frequency_cm-1": 23, "speed_km_per_s": 4.7, "lifetime_ps": 83, "percent_of_heat": 1.9}, {"branch": 3, "at": "q = (1/11, 0, 1/11)", "equivalent_wavevectors": 2, "frequency_cm-1": 23, "speed_km_per_s": 4.4, "lifetime_ps": 90, "percent_of_heat": 1.6}, {"branch": 3, "at": "q = (0, 1/17, 2/11)", "equivalent_wavevectors": 4, "frequency_cm-1": 32, "speed_km_per_s": 4.2, "lifetime_ps": 60, "percent_of_heat": 1.6}, {"branch": 3, "at": "q = (1/11, 1/17, 1/11)", "equivalent_wavevectors": 4, "frequency_cm-1": 36, "speed_km_per_s": 4.6, "lifetime_ps": 38, "percent_of_heat": 1.4}], "heat_capacity_weighted_anharmonic_linewidth_percent_of_frequency": 3.4, "cubic_forces_at_classical_thermal_displacements_percent_of_harmonic": 17, "four_phonon_percent_of_heat_carrying_phonons_scattering": 13, "tunnelling_percent_of_conductivity": 3}, "ground_state": {"method": "r²SCAN+rVV10", "program": "dft", "energy_above_hull_meV_per_atom": 60, "magnetic_order": "none"}, "notes_on_the_results": {"notes": ["The conductivity would be 18% higher without four-phonon scattering, and 3% lower in the relaxation-time approximation.", "Our own correction for the longest sound waves, which phono3py's mesh samples poorly, gives 10% of the conductivity.", "The grains' walls are taken to scatter every phonon. The conductivity in grains includes 0.16 W/(m K) of tunnelling, which was calculated again with the walls' scattering added to the modes' widths. The values by axis within one grain include tunnelling.", "Tunnelling isn't calculated again for the mean values without four-phonon scattering and with one isotope of each element, but is held at 0.16 W/(m K).", "By the fitted force constants, the lowest optical mode at Γ is 50 cm⁻¹, moving the atoms mostly along c, with 49% of its kinetic energy on Sn and 42% on Hf; and the lowest mode of the waves that double the cell, at q = (0, 0, 1/2), is 24 cm⁻¹, moving the atoms mostly along a, with 43% of its kinetic energy on Hf, 30% on Sn and 27% on S (14% on S2 and 14% on S1). Under 40 cm⁻¹ the fit can be off by tens of cm⁻¹, and can hide a weak instability. A mode can be low because its atoms are heavy, so these shares needn't show which atom is held most loosely.", "A separate calculation of its harmonic spectrum, by frozen waves, found no imaginary mode at its own wavevectors.", "The remaining notes are on the crystal's structure and ground state.", "In r²SCAN+rVV10, a gap as narrow as this crystal's is often half the real one, or less."]}, "run_times": {"this_property": ["Drawing of randomly displaced supercells: 1 s on 4 vCPUs (AMD EPYC).", "r²SCAN+rVV10 single point, 248 runs: from 6 s (24 atoms, 36 k-points) to 33 s (30 atoms, 4×4×4 k-mesh) on 16 vCPUs (AMD EPYC), summing to 56 min.", "r²SCAN DFPT permittivity and Born charges with their ground state (6 atoms, 168 k-points, further k-points of its own for the field's response): 31 s on 16 vCPUs (AMD EPYC).", "phono3py and FourPhonon, phonon Boltzmann transport with three-phonon scattering and randomly sampled four-phonon processes, after a fit of force constants to given forces (6 atoms, 2,057 three-phonon q-points): 6.0 min on 16 vCPUs (AMD EPYC).", "Together these used 17 vCPU-hours."]}}